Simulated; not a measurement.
{"formula": "SrCuMgF6", "space_group": "P-31c", "property": "phonon spectrum", "method": {"name": "harmonic phonons by finite displacements in r²SCAN", "program": "Our DFT code for the forces and phonopy 4.13 for the interpolation, with our own scripts for the force constants and sums", "known_error": "In our tests of r²SCAN, 11 of 136 crystals with a measured structure had an imaginary mode, and in 7 crystals whose lowest mode was at 20i to 73i cm⁻¹, VASP's lay within 9 cm⁻¹ of it."}, "notes": ["The force constants are from frozen waves at 6 distinct wavevectors, on a superlattice that is at least 10 Å across.", "Its magnetic state has less symmetry than its space group, as has any distortion that comes with it, which can split modes, and where it makes two kinds of one named point, the softer is listed.", "The LO–TO splitting is from Born charges and ε∞ found by perturbation theory in our DFT code with PBEsol+U, on the crystal as relaxed in PBEsol+U, with a U of 7 eV on Cu, so the longitudinal modes and the highest frequency are less sure than the rest.", "The optical frequencies at Γ are without the shift of the longitudinal modes.", "The zone's boundary is listed only where a wave doubles the cell.", "The dispersion's lines are in the reciprocal axes of the conventional cell, and run from Γ up to the wave that doubles the primitive cell. A point with * is interpolated, which is least sure for the lowest branches, and can make a real mode imaginary. At ζ = 0 the longitudinal modes have their shift for that direction. The moments make some equivalent directions unlike. Each line is only one of those, and its indices don't say which.", "A negative frequency is an imaginary one.", "The remaining notes are on the crystal's structure and ground state.", "r²SCAN can choose the wrong magnetic order, or give one to a crystal that really has none."], "caution": "Some of these results are doubtful; see the notes after them.", "values": {"has_imaginary_modes": true, "most_imaginary_frequency_cm-1": -80, "most_imaginary_at": "Γ", "highest_frequency_cm-1": 564, "optical_frequencies_at_gamma_cm-1": [-80, -15, 84, 95, 97, 101, 101, 109, 114, 130, 131, 139, 143, 144, 166, 173, 178, 185, 202, 211, 220, 222, 229, 240, 256, 277, 279, 284, 285, 303, 307, 317, 323, 339, 340, 341, 349, 351, 352, 408, 412, 416, 428, 447, 452, 461, 467, 473, 477, 480, 539], "highest_longitudinal_frequency_at_gamma_cm-1": 564, "frequencies_at_zone_boundary_cm-1": {"A": [-58, -58, 50, 50, 56, 56, 70, 70, 115, 115, 129, 129, 134, 134, 137, 137, 147, 147, 175, 175, 196, 196, 215, 215, 227, 227, 256, 256, 279, 279, 285, 285, 305, 305, 323, 323, 340, 340, 350, 350, 353, 353, 410, 410, 426, 426, 450, 450, 470, 470, 478, 478, 541, 541], "M": [-53, 36, 56, 63, 78, 95, 97, 105, 114, 116, 124, 133, 134, 137, 140, 148, 153, 163, 175, 184, 186, 199, 205, 208, 209, 215, 250, 261, 266, 279, 296, 296, 306, 306, 314, 316, 334, 348, 349, 362, 374, 384, 417, 424, 424, 431, 451, 459, 462, 471, 479, 486, 495, 502], "L": [44, 44, 60, 60, 71, 71, 99, 99, 110, 110, 128, 128, 138, 138, 149, 149, 158, 158, 179, 179, 188, 188, 208, 208, 213, 213, 257, 257, 274, 274, 295, 295, 306, 306, 315, 315, 335, 335, 365, 365, 376, 376, 421, 421, 426, 426, 456, 456, 464, 464, 483, 483, 499, 499]}, "dispersion_cm-1": {"(ζ, 0, 0)": {"ζ = 0": [-80, -15, 0, 0, 0, 84, 95, 97, 101, 102, 109, 114, 130, 131, 143, 144, 157, 166, 173, 178, 192, 202, 214, 220, 222, 229, 240, 256, 279, 284, 285, 289, 305, 307, 317, 323, 340, 341, 341, 351, 352, 403, 408, 416, 419, 428, 452, 461, 467, 472, 477, 480, 515, 539], "ζ = 1/4*": [-52, 19, 41, 65, 74, 85, 85, 92, 100, 107, 115, 122, 132, 141, 146, 153, 156, 158, 175, 181, 187, 198, 214, 216, 222, 225, 252, 257, 267, 268, 289, 290, 304, 307, 315, 321, 338, 338, 351, 352, 370, 396, 415, 417, 422, 429, 451, 460, 466, 477, 478, 480, 510, 514], "ζ = 1/2": [-53, 36, 56, 63, 78, 95, 97, 105, 114, 116, 124, 133, 134, 137, 140, 148, 153, 163, 175, 184, 186, 199, 205, 208, 209, 215, 250, 261, 266, 279, 296, 296, 306, 306, 314, 316, 334, 348, 349, 362, 374, 384, 417, 424, 424, 431, 451, 459, 462, 471, 479, 486, 495, 502]}, "(ζ, ζ, 0)": {"ζ = 0": [-77, -15, 0, 0, 0, 84, 95, 97, 101, 102, 109, 114, 130, 131, 143, 143, 157, 166, 173, 178, 190, 202, 213, 220, 226, 229, 240, 256, 279, 283, 285, 289, 305, 307, 317, 323, 340, 340, 342, 351, 352, 389, 408, 412, 427, 428, 452, 455, 467, 473, 477, 480, 526, 539], "ζ = 1/3*": [39, 50, 64, 76, 82, 82, 93, 96, 100, 102, 110, 116, 124, 132, 150, 151, 158, 167, 180, 181, 190, 192, 205, 206, 219, 219, 243, 252, 267, 278, 282, 294, 315, 318, 319, 325, 331, 334, 344, 345, 378, 400, 418, 420, 427, 428, 445, 448, 466, 466, 485, 490, 498, 514], "ζ = 1/2": [-28, 32, 47, 73, 79, 87, 94, 98, 106, 110, 117, 124, 127, 132, 138, 155, 157, 162, 168, 172, 175, 206, 207, 209, 210, 223, 251, 265, 265, 279, 279, 286, 307, 310, 320, 330, 331, 337, 348, 350, 366, 385, 422, 423, 430, 431, 440, 449, 465, 475, 482, 485, 499, 528]}, "(0, 0, ζ)": {"ζ = 0": [-80, -15, 0, 0, 0, 84, 97, 101, 101, 108, 114, 121, 130, 136, 139, 143, 144, 166, 173, 178, 185, 202, 211, 220, 224, 229, 240, 269, 277, 279, 284, 285, 303, 307, 323, 325, 339, 340, 349, 351, 352, 355, 408, 412, 424, 428, 447, 452, 467, 473, 476, 480, 539, 541], "ζ = 1/4*": [-74, -37, 26, 30, 38, 73, 80, 92, 107, 115, 123, 124, 129, 137, 138, 140, 142, 160, 174, 177, 189, 201, 212, 218, 225, 229, 246, 265, 278, 279, 285, 285, 304, 306, 323, 324, 339, 340, 349, 351, 352, 354, 408, 411, 425, 427, 448, 451, 468, 472, 476, 479, 540, 541], "ζ = 1/2": [-58, -58, 50, 50, 56, 56, 70, 70, 115, 115, 129, 129, 134, 134, 137, 137, 147, 147, 175, 175, 196, 196, 215, 215, 227, 227, 256, 256, 279, 279, 285, 285, 305, 305, 323, 323, 340, 340, 350, 350, 353, 353, 410, 410, 426, 426, 450, 450, 470, 470, 478, 478, 541, 541]}}, "density_of_states": {"bin_width_cm-1": 40, "percent_of_modes": [2, 7, 11, 11, 9, 8, 8, 9, 9, 4, 7, 8, 5, 1, 0], "percent_imaginary": 1.5}, "mean_frequency_cm-1": null, "zero_point_energy_meV_per_atom": null, "vibrational_entropy_J_per_K_mol_atoms": null, "isochoric_heat_capacity_J_per_K_mol_atoms": null}, "structure": {"cell": {"a": 5.253, "c": 10.435}, "sites": [["Sr", "2b", 0, 0, 0], ["Cu", "2c", "1/3", "2/3", 0.25], ["Mg", "2d", "2/3", "1/3", 0.25], ["F", "12i", 0.0055, 0.3685, 0.6442]], "relaxed_in": "r²SCAN", "starting_structure": "a calculated one from the Alexandria database"}, "ground_state": {"method": "r²SCAN", "program": "our DFT code", "energy_above_hull_meV_per_atom": 49, "magnetic_order": "ferromagnetic", "kind_of_order_is_decided_in_this_method": false}, "notes_on_the_results": {"notes": ["There are imaginary modes at 4 of the 6 wavevectors that were calculated. The lowest calculated mode is 80i cm⁻¹ at Γ. It has 94% of its kinetic energy on F. F moves furthest. So the crystal would distort at 0 K, unless zero-point motion prevents it. Heat can make such a structure stable, which harmonic phonons can't show.", "The sums over the modes don't count as values, since they need every mode to be real. With every imaginary mode, which is 1.5% of all, taken as a real one of the same size, the sums over the zone give a mean frequency of 259 cm⁻¹, a zero-point energy of 48.1 meV per atom, and at 298 K an entropy of 26.4 and a heat capacity of 21.4 J/(K·mol of atoms).", "The forces are those of its calculated ferromagnetic order at 0 K.", "The remaining notes are on the crystal's structure and ground state.", "The magnetic order is undecided, since the lowest states are too close to rank with confidence.", "The gap depends on the order: in r²SCAN and on the same k-points, another state, with opposed spins and no net moment, has a gap that is 0.05 eV wider.", "A distortion to a lower symmetry strains the crystal by up to 2.4% and shifts atoms by up to 0.09 Å, which is averaged out in the structure that is given.", "Without a U, the gap in r²SCAN of a compound with moments on an open d shell can be several times too narrow."]}, "run_times": {"this_property": ["Our DFT code, r²SCAN single point, 134 runs (spin-polarised): from 14 s (18 atoms, 128 k-points) to 2.4 min (36 atoms, 64 k-points) on 16 vCPUs, summing to 2.7 h.", "Our DFT code, PBEsol+U single point, 4 runs (18 atoms, spin-polarised): from 8 s (24 k-points, light settings) to 18 s (48 k-points) on 4 vCPUs (Intel Xeon), summing to 50 s.", "Our DFT code, PBEsol+U search for the lowest filling of the orbitals, 2 runs (18 atoms, 12 k-points, spin-polarised, light settings): 8 s to 2.1 min each on 4 vCPUs (Intel Xeon).", "Our DFT code, PBEsol+U relaxation, 2 runs (18 atoms, spin-polarised): 9 s (48 k-points, 8 steps) and 24 s (144 k-points, 2 steps) on 16 vCPUs.", "Our DFT code, PBEsol+U single point with band energies, 2 runs (18 atoms, 144 k-points, spin-polarised): 31 s (bands at 98 k-points) and 33 s (bands at 27 k-points) on 16 vCPUs (Intel Xeon).", "Our DFT code, PBEsol+U DFPT permittivity and Born charges with their ground state (18 atoms, 48 k-points, further k-points of its own for the field's response, spin-polarised): 39 s on 16 vCPUs (Intel Xeon).", "phonopy, phonon spectrum and thermal properties from given force constants (18 atoms): 26 s on 4 vCPUs (Intel Xeon).", "phonopy, phonon density of states from given force constants (18 atoms): 12 s on 4 vCPUs (Intel Xeon).", "phonopy, phonon dispersion from given force constants (18 atoms): 2 s on 4 vCPUs (Intel Xeon).", "Together these used 45 vCPU-hours."]}}